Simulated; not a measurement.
{"formula": "BaAu2SnSeS3", "space_group": "P1", "property": "effective masses", "method": {"name": "r²SCAN+rVV10 without spin–orbit coupling or phonons, as the bare bands' conductivity masses, averaged over each edge's carriers at 300 K", "program": "The DFT code and BoltzTraP2 26.3.1", "known_error": "In our tests against HSE06 with spin–orbit coupling, r²SCAN's mean masses were 8% off for the electrons of 12 semiconductors and 13% off for the holes of nine, which were mostly too light."}, "notes": ["A carrier's mass is the harmonic mean over directions.", "The distance to the next band is the least at one k-point, among the states within 0.1 eV of the edge.", "Spin–orbit coupling on its heavy atoms can change the masses markedly.", "Coordinates of k are in the reciprocal axes of the conventional cell."], "caution": "The crystal's structure or ground state is in some doubt; see the notes after the results.", "structure": {"cell": {"a": 6.552, "b": 6.53, "c": 6.57, "alpha": 119.42, "beta": 102.71, "gamma": 105.9}, "sites": [["Ba", "1a", 0, 0, 0], ["Au", "1a", 0.3228, 0.504, 0.8239], ["Au", "1a", 0.6934, 0.4989, 0.1655], ["Sn", "1a", 0.5023, 0.0072, 0.497], ["Se", "1a", 0.5038, 0.6004, 0.4594], ["S", "1a", 0.1531, 0.0456, 0.5383], ["S", "1a", 0.496, 0.9617, 0.1053], ["S", "1a", 0.8568, 0.3851, 0.8709]], "relaxed_in": "r²SCAN+rVV10", "starting_structure": "a calculated one from the Open Quantum Materials Database"}, "values": {"electron_mass_mₑ": 0.4, "electron_masses_by_direction_mₑ": {"at 5° from [011]": 0.31, "at 6° from [110]": 0.45, "at 7° from [101]": 0.49}, "electron_density_of_states_mass_mₑ": 0.4, "effective_density_of_conduction_states_at_300_K_per_cm3": 6.3e+18, "conduction_bottom_at": "Γ", "distance_to_the_next_conduction_band_eV": 1.26, "hole_mass_mₑ": 0.56, "hole_masses_by_direction_mₑ": {"at 3° from [110]": 0.34, "at 4° from [101]": 0.56, "at 5° from [011]": 1.8}, "hole_density_of_states_mass_mₑ": 0.7, "effective_density_of_valence_states_at_300_K_per_cm3": 1.5e+19, "valence_top_at": "zone-boundary point k = (0.5, −0.5, 0.5)", "distance_to_the_next_valence_band_eV": 1.25}, "ground_state": {"method": "r²SCAN+rVV10", "program": "dft", "energy_above_hull_meV_per_atom": 32, "magnetic_order": "none"}, "notes_on_the_results": {"notes": ["The remaining notes are on the crystal's structure and ground state.", "At its size, the gap in r²SCAN+rVV10 is typically 20 to 40% too narrow, by our tests, and can be under half the real one."]}, "run_times": {"this_property": ["r²SCAN+rVV10 single point with band energies, 5 runs (8 atoms, 5×5×5 k-mesh): from 17 s (bands at 260 k-points) to 36 s (bands at 172 k-points) on 16 vCPUs, summing to 2.1 min.", "BoltzTraP2, band interpolation and Boltzmann transport (8 atoms, 2 bands, 693 irreducible k-points): 9 s on 4 vCPUs (AMD EPYC).", "Together these used 34 vCPU-minutes."]}}